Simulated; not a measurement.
{"property": "how strain changes a hop's barrier", "host": "bcc Mo", "formula": "Mo", "defect": "an interstitial B", "symbol": "B_i", "method": "Plane-wave PAW DFT, in a supercell of 128 sites with 4×4×4 k-points, Methfessel–Paxton smearing of 0.2 eV and the defect's own symmetry, at 0 K and without vibrations, dispersion or spin–orbit coupling. The starts are the lowest form and the highest saddle of the lowest path for long-range travel that a search with elastic bands had found in r²SCAN, without strain and with an older build. PBEsol relaxed the atoms to 0.005 eV/Å without strain, and to 0.01 at each strain of the series. The saddle, to twice those forces, came from a minimum-mode search on 2×2×2 k-points that tested its curvature and order once but not its ends, and was mostly followed by relaxations across that mode and our own Newton steps along it. r²SCAN and RPBE each moved the atoms again, without strain. Each method has its own lattice and elastic constants, and its cutoff's middle is 390 eV in PBEsol, 450 eV in r²SCAN and 390 eV in RPBE. Each relaxed cell was searched for lower electronic states of that symmetry. A strained one starts from the unstrained structure and magnetic order, so another form may come lower under strain. Dipoles come from the stress less the perfect supercell's, averaged over the defect's own symmetry.", "known_error": "This kind missed its check against measurements. The main methods missed five measured migration volumes, all small and four of them in metals, by 93% of their mean size on average, and one in its sign. PBEsol came within 15% on average of ten activation volumes of diffusion in Cu, Ag, Au and Al, but those are mostly the vacancy's formation. Five interstitials' anisotropies at rest in bcc metals came within 4% on average, though four were measured only as one range. No compound or saddle's anisotropy was checked. The k-mesh suits the barrier and the migration volume, in which its error mostly cancels, but is coarse for each state's own relaxation volume and dipole. ", "definitions": "Strain and stress are positive in tension. The conventional cell's a lies along x and its b in the plane of x and y, and tensors are listed as xx, yy, zz, yz, xz and xy. The elastic dipole is minus the formation energy's slope in the strain, with the atoms' chemical potentials fixed. The relaxation volume is that energy's slope in the pressure, where 1 Å³ is 6.24 meV/GPa. It's the crystal's change of volume at a fixed number of sites. An atom's listed neighbours are only its nearest, and may leave out bonds that are over about a tenth longer. The barrier is the saddle's energy over the lowest form's, which needn't lie beside it, and leaves out the defect's formation. The migration dipole is the saddle's less the mean over the lowest form's orientations, and a positive migration volume means that pressure raises the barrier. Under biaxial strain the crystal is a film on the named plane with a free face, and under uniaxial stress a bar along the named direction with free sides, both by linear elasticity. Slopes are for the printed orientation under each equivalent plane or direction. The series takes at each sign the one that lowers the energy most, as if the defect could turn, and does so for the form and the saddle separately, so it gives the easiest copy of this hop, which needn't be enough for long-range travel. The barrier's slopes hold only while a strain splits the lowest form's orientations by less than kT.", "notes": [], "host_crystal": {"space_group": "Im-3m", "a_b_c_Å": {"PBEsol": [3.13, 3.13, 3.13], "r²SCAN": [3.151, 3.151, 3.151], "RPBE": [3.175, 3.175, 3.175]}, "volume_per_atom_Å3": {"PBEsol": 15.33, "r²SCAN": 15.64, "RPBE": 16.0}, "bulk_modulus_GPa": {"PBEsol": 280, "r²SCAN": 272, "RPBE": 249}, "elastic_constants_in_PBEsol_GPa": {"C11": 498, "C12": 171, "C44": 106}}, "lowest_form": {"structure_in_PBEsol": {"point_group_within_0.04_Å": "4/mmm", "in_words": "One B lies between the sites, with 2 Mo at 1.97 Å and 4 Mo at 2.19 Å. The host's other largest moves are Mo by 0.41 Å and Mo by 0.41 Å.", "nearest_atoms_Å": ["B 0.00 0.00 0.00", "Mo 0.00 1.97 0.00", "Mo 0.00 -1.97 0.00", "Mo 1.55 0.00 1.55", "Mo -1.55 0.00 1.55", "Mo -1.55 0.00 -1.55", "Mo 1.55 0.00 -1.55"]}, "Bader_charges_and_volumes_in_PBEsol": "B -0.93 e and 8.1 Å³", "elastic_dipole_eV": {"PBEsol": [11.4, 27.1, 11.4, 0.0, 0.0, 0.0], "r²SCAN": [11.2, 27.7, 11.2, 0.0, 0.0, 0.0], "RPBE": [10.5, 26.0, 10.5, 0.0, 0.0, 0.0]}, "relaxation_volume_Å3": {"PBEsol": 9.5, "r²SCAN": 9.8, "RPBE": 10.1}}, "saddle": {"structure_in_PBEsol": {"point_group_within_0.04_Å": "-42m", "in_words": "One B lies between the sites, with 4 Mo at 2.04 Å and 4 Mo at 2.75 Å. The host's other largest moves are Mo by 0.30 Å, Mo by 0.30 Å, Mo by 0.30 Å and Mo by 0.30 Å.", "nearest_atoms_Å": ["B 0.00 0.00 0.00", "Mo -0.82 0.00 1.86", "Mo -0.82 0.00 -1.86", "Mo 0.82 1.86 0.00", "Mo 0.82 -1.86 0.00", "Mo 2.27 0.00 1.54", "Mo -2.27 1.54 0.00", "Mo -2.27 -1.54 0.00", "Mo 2.27 0.00 -1.54"]}, "Bader_charges_and_volumes_in_PBEsol": "B -0.74 e and 8.4 Å³", "elastic_dipole_eV": {"PBEsol": [6.0, 23.2, 23.2, 0.0, 0.0, 0.0], "r²SCAN": [6.1, 23.5, 23.5, 0.0, 0.0, 0.0], "RPBE": [5.8, 22.2, 22.2, 0.0, 0.0, 0.0]}, "relaxation_volume_Å3": {"PBEsol": 10.0, "r²SCAN": 10.4, "RPBE": 10.8}}, "hop": {"largest_moves_between_its_ends": "B by (-1.6, 0.0, 0.0) Å", "barrier_eV": {"PBEsol": 1.25, "r²SCAN": 1.3, "RPBE": 1.21}, "migration_dipole_eV": {"PBEsol": [-10.6, 6.6, 6.6, 0.0, 0.0, 0.0], "r²SCAN": [-10.6, 6.8, 6.8, 0.0, 0.0, 0.0], "RPBE": [-9.9, 6.5, 6.5, 0.0, 0.0, 0.0]}, "migration_volume_Å3": {"PBEsol": 0.5, "r²SCAN": 0.6, "RPBE": 0.7}, "slopes_of_the_barrier": {"meV_per_%_of_biaxial_strain": {"(1 1 0), (1 -1 0), (1 0 -1), (1 0 1)": {"PBEsol": -64, "r²SCAN": -66, "RPBE": -63}, "(0 1 -1), (0 1 1)": {"PBEsol": 100, "r²SCAN": 98, "RPBE": 92}}, "meV_per_%_of_strain_under_uniaxial_stress": {"[1 0 0]": {"PBEsol": 140, "r²SCAN": 140, "RPBE": 132}, "[0 1 0], [0 0 1]": {"PBEsol": -76, "r²SCAN": -78, "RPBE": -74}}}, "classical_rates_with_an_assumed_prefactor_of_1e13_per_s": {"at_400_°C": {"log10_of_hops_per_s": {"PBEsol": 3.6, "r²SCAN": 3.3, "RPBE": 3.9}, "factor_at_1_GPa_of_pressure": {"PBEsol": 0.95, "r²SCAN": 0.94, "RPBE": 0.93}, "range_of_the_methods_in_decades": 0.6}}}, "agreement_of_the_methods": "Each of the defect's volumes and slopes has 3 methods. Of the 7 that aren't close to zero, they agree on every sign, and their range is a median 6% of the largest size.", "series_in_PBEsol": {"hydrostatic_pressure": {"volume_change_%": [-1.5, 0.0, 1.5], "pressure_GPa": [4.34, 0.0, -4.06], "lowest_form": {"mean_distance_from_B_to_its_6_nearest_Mo_Å": [2.108, 2.118, 2.127]}, "saddle": {"mean_distance_from_B_to_its_4_nearest_Mo_Å": [2.025, 2.035, 2.045]}, "barrier_eV": [1.263, 1.251, 1.237]}, "biaxial_strain_on_(1 1 0)_unless_another_is_named": {"strain_%": [-2.0, -1.0, 0.0, 1.0, 2.0], "stress_GPa": [-10.17, -4.84, 0.0, 4.36, 8.28], "volume_change_per_unit_strain": 1.09, "lowest_form": {"plane": ["(1 1 0)", "(1 1 0)", null, "(1 0 -1)", "(1 0 -1)"], "mean_distance_from_B_to_its_6_nearest_Mo_Å": [2.102, 2.11, 2.118, 2.123, 2.129]}, "saddle": {"plane": ["(0 1 -1)", "(0 1 -1)", null, "(1 1 0)", "(1 1 0)"], "mean_distance_from_B_to_its_4_nearest_Mo_Å": [2.03, 2.032, 2.035, 2.044, 2.055]}, "barrier_eV": [1.132, 1.196, 1.251, 1.275, 1.277]}, "uniaxial_stress_along_[1 0 0]_unless_another_is_named": {"strain_%": [-1.0, 0.0, 1.0], "stress_GPa": [-4.2, 0.0, 4.0], "volume_change_per_unit_strain": 0.49, "lowest_form": {"direction": ["[1 0 0]", null, "[0 1 0]"], "mean_distance_from_B_to_its_6_nearest_Mo_Å": [2.113, 2.118, 2.119]}, "saddle": {"direction": ["[1 0 0]", null, "[0 1 0]"], "mean_distance_from_B_to_its_4_nearest_Mo_Å": [2.036, 2.035, 2.04]}, "barrier_eV": [1.174, 1.251, 1.307]}}, "run_times": ["PBEsol relaxation and search for lower states of the perfect supercell, in the DFT code (128 atoms): 115 s on 32 vCPUs (AMD EPYC).", "PBEsol relaxation and search for lower states, in the DFT code (129 atoms): 655 s on 32 vCPUs (AMD EPYC).", "PBEsol relaxations and searches for lower states under strain of the perfect supercell, in the DFT code, 6 runs (128 atoms): 146 to 1,247 s each on 32 vCPUs (AMD EPYC).", "PBEsol relaxations and searches for lower states under strain, in the DFT code, 3 runs (129 atoms): 919 to 1,861 s each on 32 vCPUs (AMD EPYC).", "PBEsol saddle search, in the DFT code (129 atoms): 521 s on 32 vCPUs (AMD EPYC).", "PBEsol saddle search and search for lower states, in the DFT code (129 atoms): 397 s on 32 vCPUs (AMD EPYC).", "PBEsol saddle searches and searches for lower states under strain, in the DFT code, 3 runs (129 atoms): 602 to 1,699 s each on 32 vCPUs (AMD EPYC).", "r²SCAN relaxation and search for lower states of the perfect supercell, in the DFT code (128 atoms): 70 s on 32 vCPUs (AMD EPYC).", "r²SCAN relaxation and search for lower states, in the DFT code (129 atoms): 335 s on 32 vCPUs (AMD EPYC).", "r²SCAN saddle search and search for lower states, in the DFT code (129 atoms): 386 s on 32 vCPUs (AMD EPYC).", "RPBE relaxation and search for lower states of the perfect supercell, in the DFT code (128 atoms): 49 s on 32 vCPUs (AMD EPYC).", "RPBE relaxation and search for lower states, in the DFT code (129 atoms): 170 s on 32 vCPUs (AMD EPYC).", "RPBE saddle search and search for lower states, in the DFT code (129 atoms): 182 s on 32 vCPUs (AMD EPYC)."]}